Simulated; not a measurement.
{"formula": "Ca2Ge", "space_group": "Fm-3m", "property": "point defect", "of": {"defect": "interstitial H"}, "method": {"name": "r²SCAN supercell at one k-point, searched from several starting structures in PBEsol, corrected for its size, and set against HSE06's band edges", "program": "VASP 6.6.1, with our DFT code for the band edges and the permittivity, and pydefect 0.10.1 for the correction", "known_error": "Hydrogen's levels were 0.07 eV from measured ones on average in eight semiconductors; formation energies were 0.5 eV off for Schottky and Frenkel pairs, nearly all in halides, and a like calculation of neutral oxygen vacancies was 0.8 eV off."}, "notes": ["Charges from +1 to −1 were calculated, in a supercell of 48 atoms whose images lie 12.4 Å apart. There, at one mean-value k-point, away from Γ, VASP relaxed ten defect structures with PBEsol, and then, with r²SCAN, the best at each charge that the defect held. A relaxation stops, often at its first step in the second functional, once it is predicted to gain under 4 meV more in the first or 8 meV in the second, and that gain is counted. One that runs out of steps may have up to 50 meV left. The size correction (after Kumagai and Oba) uses a static permittivity of 15.9.", "H₂ is taken as no richer than at 1000 K and 1 bar, and all else is at 0 K.", "Only the nearest neighbours are listed, so longer bonds may be left out."], "values": {"host_band_gap_eV": 1.03, "stable_charges": [1, -1], "further_charges_may_be_stable": true, "transition_levels": [{"charges": "+1/-1", "above_valence_band_eV": 0.88, "below_conduction_band_eV": 0.15}], "formation_energy_with_fermi_level_at_valence_band_top_eV": {"+1": 0.06, "0": 1.0, "-1": 1.83}, "formation_energy_with_fermi_level_in_mid_gap_eV": 0.58, "growth_for_these_energies": {"favours_the_defect": "most", "chemical_potentials_from_elements_at_0_K_eV": {"H": -0.71}, "in_equilibrium_with": ["H₂ gas at 1000 K and 1 bar"]}, "capture_of_a_carrier": {"charge_before": -1, "captures": "hole", "zero_phonon_line_eV": 0.83, "relaxation_energy_eV": 0.48, "mean_phonon_energy_meV": null, "huang_rhys_factor": null, "classical_barrier_to_nonradiative_capture_eV": null, "emission_peak_if_radiative_eV": null, "emission_width_at_300_K_eV": null}}, "structure": {"cell": {"a": 7.172}, "sites": [["Ca", "8c", 0.25, 0.25, 0.25], ["Ge", "4a", 0, 0, 0]], "relaxed_in": "r²SCAN", "starting_structure": "a calculated one from the Materials Project"}, "ground_state": {"method": "r²SCAN", "program": "our DFT code", "energy_above_hull_meV_per_atom": 0, "magnetic_order": "none"}, "notes_on_the_results": {"notes": ["Aligned by the mean electrostatic potential, HSE06's valence-band top lies 0.20 eV below r²SCAN's, and its conduction-band bottom 0.02 eV above r²SCAN's, whose gap is 0.81 eV with the supercell's settings. Unless it is said below, a deep level stays put while those edges move, so its depth changes by that edge's shift.", "The level (+1/−1) takes more than one electron at once, but there the charge 0 lies 0.05 eV higher, so near that a negative U isn't shown.", "At a charge of +1, it has 1 Ge at 1.65 Å. At a charge of −1, it has 4 Ca at 2.46 to 2.86 Å.", "At a charge of −1 the defect can capture a hole from the valence-band top, which frees 0.83 eV. The atoms then rearrange, by 4.6 amu^½ Å in mass-weighted distance, and give 0.48 eV to phonons, so the emission peaks at 0.35 eV. Of that relaxation, 0.06 eV is the correction for the cell's size, mostly for the ions' polarisation beyond it. The motion and its forces are only those within the cell. An atom moves by 1.5 Å or more, so that distance is too long if a like site lies nearer. By the forces that set off that motion, the phonons' mean energy is 7 meV, and so the Huang–Rhys factor is 73. That makes the band 0.13 eV wide at half its height in the cold, and 0.37 eV at 300 K. The two states' parabolas cross 0.06 eV up, which is the classical barrier to capture without light. Any error in HSE06's gap passes into these energies. This capture is at the level (0/−1), 0.83 eV above the valence-band top and 0.20 eV below the conduction-band bottom. That isn't among the levels above, since the state at a charge of 0 misses being stable by 0.05 eV where it comes nearest. In that state, with one unpaired electron, it has 1 Ge at 1.75 Å. One pair of parabolas doesn't describe so long a move, so the phonons' energy, the Huang–Rhys factor and the barrier can't be trusted. By these energies so much of what the capture frees goes to phonons that it would hardly give light, so its peak and width are only for information. In our tests in GaN, this method's emission peaks were 0.15 to 0.9 eV too low.", "The remaining notes are on the crystal's structure and ground state.", "At its size, the gap in r²SCAN is typically 20 to 40% too narrow, by our tests, and can be under half the real one."]}, "run_times": {"this_property": ["Our DFT code, r²SCAN single point (3 atoms, 5×5×5 k-mesh): 4 s on 4 vCPUs (Intel Xeon).", "Our DFT code, HSE06 single point with band energies (3 atoms, 6×6×6 k-mesh, bands at 2 k-points): 12 s on 16 vCPUs (Intel Xeon).", "Our DFT code, r²SCAN single point with band energies (3 atoms, 6×6×6 k-mesh, bands at 4 k-points): 5 s on 4 vCPUs (Intel Xeon).", "Our DFT code, r²SCAN DFPT Γ-point phonons, permittivity and Born charges with their ground state (3 atoms, 6×6×6 k-mesh, further k-points of its own for the field's response): 25 s on 4 vCPUs (Intel Xeon).", "pydefect, finite-size charge corrections, 11 runs: 1 to 2 s each on 4 vCPUs, summing to 20 s.", "Its runs, timed or not, include those on the perfect crystal, and any on an element, but not those behind its hull of competing phases."]}}